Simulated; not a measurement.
{"formula": "LiNiPO4", "space_group": "Pnma", "property": "the electronic and static permittivities, Born charges and optical vibrations at Γ", "method": {"name": "the dielectric response, starting from the crystal as relaxed in BLYP", "program": "our DFT code", "run_in": "BLYP", "as_run": ["Our DFT code calculated the response to a field and the vibrations at Γ by perturbation theory in BLYP, for the relaxed crystal, in its magnetic order."], "by_quantity": ["birefringence: BLYP, of the electrons alone, at long wavelengths; in size", "refractive index: BLYP, of the electrons alone, at long wavelengths"], "in_general": "Perturbation theory gives the electronic permittivity and, except in most magnets, the Born charges. Where it can't take the ground state's functional, another stands in. Harmonic vibrations give the ions' part. Against measurements, r²SCAN's electronic permittivity was typically 5% off (HSE06's 2%), at worst 31% high or 66% low, and the top frequency 3%. Across 120 crystals, r²SCAN's static permittivity was typically 4% off below 20, and 21% above. Our DFT code gives the electrons' response and force constants. A repeat uses VASP. Our own scripts take slopes where runs give only forces or Berry phases, impose symmetry and sum rules, find the modes, and apply Gonze and Lee's formulas.", "caveats": ["In our tests r²SCAN's ε∞ was 7% above measurement in GaAs, but 29% in Cu₂O, whose band edge has d states."]}, "notes": ["Our DFT code calculated the response to a field and the vibrations at Γ by perturbation theory in BLYP, for the relaxed crystal, in its magnetic order."], "caution": "Some of these results are doubtful; see the notes after them.", "values": {"electronic_permittivity": 4.02, "static_permittivity": 9.8, "refractive_index": 2.005, "birefringence": 0.041, "lowest_optical_vibration_at_Γ_in_cm⁻¹": 98, "highest_vibration_at_Γ_without_the_longitudinal_shift_in_cm⁻¹": 1052, "highest_vibration_at_Γ_with_the_longitudinal_shift_in_cm⁻¹": 1088}, "structure": {"cell": {"a": 10.236, "b": 5.986, "c": 4.763}, "sites": [["Li", "4a", 0, 0, 0], ["Ni", "4c", 0.2241, 0.25, 0.4859], ["P", "4c", 0.4052, 0.25, 0.9198], ["O", "4c", 0.0471, 0.25, 0.7007], ["O", "4c", 0.401, 0.25, 0.2428], ["O", "8d", 0.1659, 0.5437, 0.2785]], "relaxed_in": "BLYP", "starting_structure": "a measured one from the Crystallography Open Database"}, "notes_on_the_results": {"notes": ["Electronic permittivity ε∞, with the ions held: 4.08 along a, 4.07 along b and 3.92 along c, with a mean of 4.02. Well below the gap and above the vibrations, the mean gives a refractive index of 2.005, and the birefringence is 0.041. In BLYP, whose gaps are usually too narrow, the least direct gap is only 1.49 eV, so the index and the figures that follow from it may be too large. In our tests r²SCAN's ε∞ was 7% above measurement in GaAs, but 29% in Cu₂O, whose band edge has d states.", "Born charges in e, as means over directions: Li +1.15 (principal values +0.84, +1.21 and +1.40), Ni +2.19 (principal values +1.95, +2.31 and +2.31), P +3.48 (principal values +3.15, +3.47 and +3.82), O1 −1.73 (principal values −2.72, −1.32 and −1.15), O2 −1.68 (principal values −2.59, −1.35 and −1.09), O3 −1.70 (principal values −2.31, −1.71 and −1.09).", "Static permittivity, with the ions free and the cell held: 10.6 along a, 9.89 along b and 9.04 along c, with a mean of 9.84. Of the 5.82 that the ions add to the mean, 1.24 comes from the vibration at 213 cm⁻¹ (kinetic energy 60% Li and 23% O), 0.51 from that at 329 cm⁻¹ (49% Li and 44% O) and 0.47 from that at 199 cm⁻¹ (43% Ni and 42% O). The lowest vibration that adds 0.1 or more is at 142 cm⁻¹ (49% O, 25% P and 18% Li), and adds 0.10. The polar vibrations' mean frequency, weighted by what each adds and taken over inverse squares, is 245 cm⁻¹.", "Optical vibrations at Γ, without the longitudinal shift, run from 98 to 1052 cm⁻¹, and number 81. The lowest one's kinetic energy is 53% Ni, 36% O and 12% P, and the highest one's 55% O and 43% P. With the field that a long polar wave brings, the highest frequency in any direction is 1088 cm⁻¹."], "on_the_method": {"caveats": ["In BLYP, whose gaps are usually too narrow, the least direct gap is only 1.49 eV, so the index and the figures that follow from it may be too large."]}}, "run_times": {"this_calculation": ["Our DFT code, BLYP DFPT Γ-point phonons, permittivity and Born charges with their ground state (28 atoms, 80 k-points, 320-point k-mesh for the field's response in a reduced basis, spin-polarised): 33 min on 16 vCPUs (Intel Xeon)."]}}